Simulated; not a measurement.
{"subject": "A step of wet etching: the Si–O bond of Si(OH)₃–OC₂H₅, attacked in water by HF with H₃O⁺, with 3 further water molecules", "context": "The cluster is a free molecule that stands for one site of deposited SiO₂, with no lattice to hold it. The etchant is met in acidified HF. Clusters and etchants are crossed systematically, so this needn't be a workable etch, and one step's rate isn't a film's etch rate.", "cluster_smiles": "CC[O:2][Si:1](O)(O)O", "etchant_smiles": "[FH:3].[OH3+]", "numbered_atoms": "1 is the centre, 2 leaves it, and 3 or an atom like it attacks. Protons on N, O, S and halogens are free to move, so the names are of the starting forms.", "total_charge": 1, "method": {"search": "A learned potential (OrbMol-v2), with a correction for the solvent that we fitted to DFT, searched at random for the complexes, intermediates and saddles, with protons passing directly or by way of the other molecules. It kept only paths on which the named etchant breaks the named bond, though a water may bind the centre too, and which leave the cluster's other bonds whole. So an attack by another of the molecules, on another bond or on a capping group may be faster. Most of that search ran on a quicker network that we taught to copy the potential, which then refined the lowest. All structures are closed shells, so no path by way of radicals, or of the solid's own electrons and holes, was searched.", "structures_and_vibrations": "B3LYP-D4 in PySCF, in a C-PCM continuum of water with SMD's radii (but at least 2 Å for metals), then converged the lowest candidates, followed each saddle downhill to both its ends by relaxations in short steps, and gave the vibrations, by differences of its forces. Its basis is def2-SVP on H to F, and def2-TZVP on heavier atoms without the main groups' f functions, with diffuse functions on N, chalcogens and halogens. Every structure, vibration and energy here is from DFT or beyond. ", "energies": "Final energies are single points by PySCF, in the def2-TZVPD basis with density fitting, in SMD's continuum of water at 25 °C, with SMD18's radii for Br and I and at least 2 Å for each metal. Elements past Kr have def2's scalar-relativistic core potentials, and there is no other relativity, no spin–orbit coupling and no counterpoise correction. The second continuum is C-PCM, with 1.2 times the van der Waals radii (1.32 Å for H, and at least 2.4 Å for metals) and no surface tensions. The values in a vacuum are on the same structures. There most ions with two or more negative charges don't bind their last electrons, which only the basis holds in. CCSD(T) is a composite estimate of its basis limit in a vacuum, with ωB97M-V's solvation energy added: Hartree–Fock in quadruple zeta, MP2's correlation extrapolated from triple and quadruple zeta (both by PySCF), and Psi4's DLPNO-CCSD(T) less its local MP2 in triple zeta, with its normal cut-offs, but for a tight one on pairs and looser ones on triples. The bases are jun-cc-pV(n+d)Z for H, B to F and Al to Cl, cc-pwCVnZ for the d block, and aug-cc-pwCVnZ less its highest diffuse shell for the heavier p block, with core potentials from Cu on. The d block's outer cores and the heavier p block's d shells are correlated, and other cores are frozen. On 14 small reactions of ours, the local approximation was 0.014 eV (0.6% of their mean size) from canonical CCSD(T) on average, and at most 0.04 eV (3%), and bound every complex a little too weakly.", "charges_and_bond_orders": "Charges, Wiberg's bond orders (both in intrinsic atomic orbitals) and frontier levels are ωB97M-V's in SMD. Atoms are numbered by their lines in that point's own structure, and angles are in degrees.", "free_energies": "A free energy adds to each method's energy the zero-point and thermal terms of a rigid rotor and harmonic oscillator, with Grimme's free-rotor entropy for soft modes, at 1 mol/L. Each state is the lowest arrangement that was found for it, with no symmetry number or entropy of conformers, so values are for one bond. Changes of conformer and of hydrogen bonds, the moves of protons away from an intermediate's centre or within the reactants' and products' complexes, and a metal's uptake of water are all taken to be fast.", "barriers_and_rates": "The barrier is the largest rise in free energy along the path, from the separate reactants, their complex, or any intermediate that is reached before that rise's top. B3LYP-D4, with estimated thermal terms, judges which minima off the path are so reached. But where such a minimum seemed deep enough to raise the barrier, and its way in lay within about 30 kJ/mol of that top, ωB97M-V at 25 °C settles it for all methods. Every method's barrier is along the path that is lowest by ωB97M-V, which needn't be its own lowest. Rates are Eyring's, with no tunnelling or recrossing. The continuum is that of pure water at 25 °C at every temperature, which is a rough stand-in for a hot or concentrated bath, and its own entropy is counted in the energy. Bringing molecules together costs a gas's entropy here, so a barrier from the separate reactants probably grows too fast with temperature, by roughly 15 kJ/mol in 100 K, and these rates give no reliable activation energy."}, "known_errors": "These calculations missed their check against measurements, in every method. On 31 measured rates of molecules in water, ωB97M-V's barriers are 13 kJ/mol (17%) off on average, which is over a hundredfold in rate. It orders 49 of 53 clearly different pairs of molecules' rates rightly, but its differences are about as far off as the measured ones are large. Against 19 etch rates of Si, Ge and their compounds, each taken as one site's barrier, it's 27 kJ/mol (30%) off, and orders only 16 of 21 clear pairs rightly, so it doesn't predict selectivities. Its 22 activation energies are 30 kJ/mol (51%) too low on average. No molecule tested an oxidation, fluoride's attack on Si, or any bond of Si or Ge but Si–O, and nothing tested HfO₂, ZrO₂, a low-k film or any III–V compound but AlN. For Si–O bonds, ωB97M-V's barriers are 13 kJ/mol (19%) too high on average for four methylsiloxanes with H₃O⁺ and OH⁻, but 30 (30%) too low against six etch rates of silica. In our own tests, three new searches in place of the one, with an earlier and less thorough way of following them up, moved 102 barriers by 4 kJ/mol (6%) on average, 13 of them by over 10, and by at most 26. Converging and vibrating the structures again in a triple-zeta basis on every atom moved 21 smaller cases' barriers by 1.2 kJ/mol (1.4%) on average, and by at most 4. The forces leave out the grid's response. Adding it, on a finer grid, moved 34 structures' free energies by 0.3 kJ/mol on average (0.4% of a typical barrier), and by at most 3.", "separate_reactants": {"about": "The zero of every level is the cluster alone at 1 mol/L, and the etchant together with its waters at 1 mol/L, each in the continuum. That leaves out the coming together of HF and H₃O⁺ from a dilute bath, whose free energy is +21 kJ/mol by ωB97M-V at 1 mol/L, from three waters round each.", "cluster": {"centre": "Si4", "centre's_charge": 1.95, "centre's_neighbours": [{"atoms": "Si4–O3", "group": "O(C), which leaves", "length_ang": 1.627, "bond_order": 0.74, "charge": -0.77, "hydrogen_bonds_accepted": 0}, {"atoms": "Si4–O5", "group": "OH", "length_ang": 1.637, "bond_order": 0.75, "charge": -0.91, "hydrogen_bonds_accepted": 0, "angle_from_the_leaving_atom": 102}, {"atoms": "Si4–O6", "group": "OH", "length_ang": 1.637, "bond_order": 0.75, "charge": -0.91, "hydrogen_bonds_accepted": 0, "angle_from_the_leaving_atom": 114}, {"atoms": "Si4–O7", "group": "OH", "length_ang": 1.637, "bond_order": 0.75, "charge": -0.92, "hydrogen_bonds_accepted": 0, "angle_from_the_leaving_atom": 114}], "highest_filled_eV": -10.734, "lowest_empty_eV": 0.693, "imaginary_modes_counted_as_real_per_cm": ["8i"]}, "etchant_with_its_waters": {"molecules": "HF + H₃O⁺ + 3 H₂O", "highest_filled_eV": -12.274, "imaginary_modes_counted_as_real_per_cm": ["30i"]}}, "mechanism": "associative: the centre takes a new group, and the bond breaks afterwards", "lowest_path_found": [{"point": "the reactants' complex", "molecules": "SiC₂H₈O₄ + HF + H₃O⁺ + 3 H₂O", "free_energy_at_25_C_kJ_per_mol": {"ωB97M-V": 23.0, "PBE0-D3(BJ)": 17.4, "r²SCAN-D4": 16.6, "LC-ωPBE-D3(BJ)": 24.9, "ωB97M-V in C-PCM": 26.1}, "energy_without_thermal_terms_by_ωB97M-V_kJ_per_mol": -49.4, "centre": "Si4", "centre's_charge": 1.94, "centre's_neighbours": [{"atoms": "Si4–O3", "group": "O(C), which leaves", "length_ang": 1.647, "bond_order": 0.69, "charge": -0.73, "hydrogen_bonds_accepted": 1}, {"atoms": "Si4–O5", "group": "OH", "length_ang": 1.647, "bond_order": 0.72, "charge": -0.88, "hydrogen_bonds_accepted": 1, "angle_from_the_leaving_atom": 101}, {"atoms": "Si4–O6", "group": "OH", "length_ang": 1.619, "bond_order": 0.79, "charge": -0.93, "hydrogen_bonds_accepted": 0, "angle_from_the_leaving_atom": 114}, {"atoms": "Si4–O7", "group": "OH", "length_ang": 1.629, "bond_order": 0.77, "charge": -0.9, "hydrogen_bonds_accepted": 0, "angle_from_the_leaving_atom": 112}]}, {"point": "saddle 1", "what": "Between the two ends of its descents, Si4–F8 forms, H22 moves from O12 to O3, H25 moves from F8 to O9 and H28 moves from O9 to O11.", "unstable_mode_per_cm": "193i", "that_mode_mostly_changes": ["Si4–F8", "F8–H25"], "free_energy_at_25_C_kJ_per_mol": {"ωB97M-V": 59.7, "PBE0-D3(BJ)": 63.5, "r²SCAN-D4": 55.1, "LC-ωPBE-D3(BJ)": 64.7, "ωB97M-V in C-PCM": 65.2}, "energy_without_thermal_terms_by_ωB97M-V_kJ_per_mol": -13.8, "centre": "Si4", "centre's_charge": 1.91, "centre's_neighbours": [{"atoms": "Si4–O3", "group": "O(C), which leaves", "length_ang": 1.692, "bond_order": 0.6, "charge": -0.7, "hydrogen_bonds_accepted": 1}, {"atoms": "Si4–O5", "group": "OH", "length_ang": 1.637, "bond_order": 0.76, "charge": -0.9, "hydrogen_bonds_accepted": 0, "angle_from_the_leaving_atom": 101}, {"atoms": "Si4–O6", "group": "OH", "length_ang": 1.66, "bond_order": 0.7, "charge": -0.88, "hydrogen_bonds_accepted": 1, "angle_from_the_leaving_atom": 98}, {"atoms": "Si4–O7", "group": "OH", "length_ang": 1.641, "bond_order": 0.75, "charge": -0.9, "hydrogen_bonds_accepted": 0, "angle_from_the_leaving_atom": 95}, {"atoms": "Si4–F8", "group": "F", "length_ang": 2.242, "bond_order": 0.2, "charge": -0.63, "hydrogen_bonds_accepted": 1, "angle_from_the_leaving_atom": 177}], "other_changing_bonds": [{"atoms": "O3–H22", "length_ang": 1.421, "bond_order": 0.24}, {"atoms": "F8–H25", "length_ang": 1.282, "bond_order": 0.29}, {"atoms": "O9–H25", "length_ang": 1.097, "bond_order": 0.54}, {"atoms": "O9–H28", "length_ang": 1.036, "bond_order": 0.63}, {"atoms": "O11–H28", "length_ang": 1.513, "bond_order": 0.2}, {"atoms": "O12–H22", "length_ang": 1.068, "bond_order": 0.58}]}, {"point": "intermediate 1", "what": "an adduct", "molecules": "SiC₂H₉O₄F + H₃O⁺ + 3 H₂O", "free_energy_at_25_C_kJ_per_mol": {"ωB97M-V": 8.2, "PBE0-D3(BJ)": 15.5, "r²SCAN-D4": 11.1, "LC-ωPBE-D3(BJ)": 14.6, "ωB97M-V in C-PCM": 7.0}, "energy_without_thermal_terms_by_ωB97M-V_kJ_per_mol": -78.6, "centre": "Si4", "centre's_charge": 1.93, "centre's_neighbours": [{"atoms": "Si4–O3", "group": "OH(C), which leaves", "length_ang": 1.891, "bond_order": 0.38, "charge": -0.56, "hydrogen_bonds_accepted": 0}, {"atoms": "Si4–O5", "group": "OH", "length_ang": 1.667, "bond_order": 0.69, "charge": -0.88, "hydrogen_bonds_accepted": 1, "angle_from_the_leaving_atom": 86}, {"atoms": "Si4–O6", "group": "OH", "length_ang": 1.656, "bond_order": 0.74, "charge": -0.91, "hydrogen_bonds_accepted": 0, "angle_from_the_leaving_atom": 88}, {"atoms": "Si4–O7", "group": "OH", "length_ang": 1.68, "bond_order": 0.66, "charge": -0.87, "hydrogen_bonds_accepted": 1, "angle_from_the_leaving_atom": 84}, {"atoms": "Si4–F8", "group": "F", "length_ang": 1.69, "bond_order": 0.53, "charge": -0.64, "hydrogen_bonds_accepted": 0, "angle_from_the_leaving_atom": 177}]}, {"point": "saddle 2", "what": "Between the two ends of its descents, Si4–O3 breaks.", "unstable_mode_per_cm": "116i", "that_mode_mostly_changes": ["O3–Si4"], "free_energy_at_25_C_kJ_per_mol": {"ωB97M-V": 12.4, "PBE0-D3(BJ)": 19.5, "r²SCAN-D4": 16.5, "LC-ωPBE-D3(BJ)": 22.5, "ωB97M-V in C-PCM": 9.0}, "energy_without_thermal_terms_by_ωB97M-V_kJ_per_mol": -57.6, "centre": "Si4", "centre's_charge": 2.0, "centre's_neighbours": [{"atoms": "Si4–O3", "group": "OH(C), which leaves", "length_ang": 2.594, "bond_order": 0.1, "charge": -0.61, "hydrogen_bonds_accepted": 0}, {"atoms": "Si4–O5", "group": "OH", "length_ang": 1.643, "bond_order": 0.71, "charge": -0.87, "hydrogen_bonds_accepted": 1, "angle_from_the_leaving_atom": 76}, {"atoms": "Si4–O6", "group": "OH", "length_ang": 1.634, "bond_order": 0.73, "charge": -0.88, "hydrogen_bonds_accepted": 1, "angle_from_the_leaving_atom": 78}, {"atoms": "Si4–O7", "group": "OH", "length_ang": 1.625, "bond_order": 0.78, "charge": -0.9, "hydrogen_bonds_accepted": 0, "angle_from_the_leaving_atom": 77}, {"atoms": "Si4–F8", "group": "F", "length_ang": 1.619, "bond_order": 0.61, "charge": -0.59, "hydrogen_bonds_accepted": 0, "angle_from_the_leaving_atom": 177}], "other_imaginary_modes_counted_as_real_per_cm": ["26i"]}, {"point": "the products' complex", "molecules": "SiH₃O₃F + C₂H₆O + H₃O⁺ + 3 H₂O", "free_energy_at_25_C_kJ_per_mol": {"ωB97M-V": -8.6, "PBE0-D3(BJ)": -8.6, "r²SCAN-D4": -9.5, "LC-ωPBE-D3(BJ)": 0.7, "ωB97M-V in C-PCM": -6.8}, "energy_without_thermal_terms_by_ωB97M-V_kJ_per_mol": -87.9, "centre": "Si4", "centre's_charge": 2.0, "centre's_neighbours": [{"atoms": "Si4–O3", "group": "OH(C), which leaves", "length_ang": 3.58, "bond_order": 0, "charge": -0.55, "hydrogen_bonds_accepted": 2}, {"atoms": "Si4–O5", "group": "OH", "length_ang": 1.622, "bond_order": 0.78, "charge": -0.93, "hydrogen_bonds_accepted": 0}, {"atoms": "Si4–O6", "group": "OH", "length_ang": 1.633, "bond_order": 0.74, "charge": -0.91, "hydrogen_bonds_accepted": 1}, {"atoms": "Si4–O7", "group": "OH", "length_ang": 1.62, "bond_order": 0.78, "charge": -0.93, "hydrogen_bonds_accepted": 0}, {"atoms": "Si4–F8", "group": "F", "length_ang": 1.606, "bond_order": 0.62, "charge": -0.59, "hydrogen_bonds_accepted": 0}]}], "barrier": {"at_25_C_kJ_per_mol": {"ωB97M-V": 59.7, "PBE0-D3(BJ)": 63.5, "r²SCAN-D4": 55.1, "LC-ωPBE-D3(BJ)": 64.7, "ωB97M-V in C-PCM": 65.2}, "range_over_the_methods_kJ_per_mol": 10.1, "that_range_as_percent_of_ωB97M-V's_barrier": 17, "by_ωB97M-V_it_runs": "from the separate reactants to saddle 1", "its_parts_by_ωB97M-V_kJ_per_mol": {"energy_in_a_vacuum": -70.3, "the_continuum": 56.5, "zero_point_energy": 13.9, "thermal_enthalpy": -3.1, "minus_T_times_entropy": 62.7}, "the_same_rise_by_the_structures'_B3LYP-D4_kJ_per_mol": 62.4}, "rates": [{"celsius": 25, "barrier_by_ωB97M-V_kJ_per_mol": 59.7, "log10_of_the_rate_per_second_with_1_mol_per_L_of_etchant_with_its_parts_together": {"ωB97M-V": 2.3, "PBE0-D3(BJ)": 1.7, "r²SCAN-D4": 3.1, "LC-ωPBE-D3(BJ)": 1.5, "ωB97M-V in C-PCM": 1.4}}, {"celsius": 80, "barrier_by_ωB97M-V_kJ_per_mol": 71.5, "log10_of_the_rate_per_second_with_1_mol_per_L_of_etchant_with_its_parts_together": {"ωB97M-V": 2.3, "PBE0-D3(BJ)": 1.7, "r²SCAN-D4": 3.0, "LC-ωPBE-D3(BJ)": 1.6, "ωB97M-V in C-PCM": 1.5}}], "another_path": {"mechanism": "associative: the centre takes a new group, and the bond breaks afterwards", "points": ["the reactants' complex", {"point": "saddle 3", "what": "Between the two ends of its descents, Si4–F8 forms, H21 moves from O10 to O5, H25 moves from F8 to O9 and H28 moves from O9 to O11.", "unstable_mode_per_cm": "208i", "that_mode_mostly_changes": ["Si4–F8", "F8–H25"], "free_energy_at_25_C_kJ_per_mol": {"ωB97M-V": 66.1, "PBE0-D3(BJ)": 69.7, "r²SCAN-D4": 61.1, "LC-ωPBE-D3(BJ)": 70.9, "ωB97M-V in C-PCM": 71.1}, "energy_without_thermal_terms_by_ωB97M-V_kJ_per_mol": -8.6, "centre": "Si4", "centre's_charge": 1.91, "centre's_neighbours": [{"atoms": "Si4–O3", "group": "O(C), which leaves", "length_ang": 1.654, "bond_order": 0.67, "charge": -0.74, "hydrogen_bonds_accepted": 1}, {"atoms": "Si4–O5", "group": "OH", "length_ang": 1.711, "bond_order": 0.6, "charge": -0.85, "hydrogen_bonds_accepted": 1, "angle_from_the_leaving_atom": 101}, {"atoms": "Si4–O6", "group": "OH", "length_ang": 1.641, "bond_order": 0.76, "charge": -0.9, "hydrogen_bonds_accepted": 0, "angle_from_the_leaving_atom": 114}, {"atoms": "Si4–O7", "group": "OH", "length_ang": 1.639, "bond_order": 0.77, "charge": -0.9, "hydrogen_bonds_accepted": 0, "angle_from_the_leaving_atom": 117}, {"atoms": "Si4–F8", "group": "F", "length_ang": 2.193, "bond_order": 0.21, "charge": -0.62, "hydrogen_bonds_accepted": 1, "angle_from_the_leaving_atom": 84}], "other_changing_bonds": [{"atoms": "O5–H21", "length_ang": 1.462, "bond_order": 0.22}, {"atoms": "F8–H25", "length_ang": 1.28, "bond_order": 0.29}, {"atoms": "O9–H25", "length_ang": 1.098, "bond_order": 0.54}, {"atoms": "O9–H28", "length_ang": 1.035, "bond_order": 0.63}, {"atoms": "O10–H21", "length_ang": 1.056, "bond_order": 0.6}, {"atoms": "O11–H28", "length_ang": 1.516, "bond_order": 0.2}]}, {"point": "intermediate 2", "what": "an adduct", "molecules": "SiC₂H₉O₄F + H₃O⁺ + 3 H₂O", "free_energy_at_25_C_kJ_per_mol": {"ωB97M-V": 20.0, "PBE0-D3(BJ)": 26.9, "r²SCAN-D4": 21.5, "LC-ωPBE-D3(BJ)": 26.8, "ωB97M-V in C-PCM": 17.2}, "energy_without_thermal_terms_by_ωB97M-V_kJ_per_mol": -62.1, "centre": "Si4", "centre's_charge": 1.92, "centre's_neighbours": [{"atoms": "Si4–O3", "group": "O(C), which leaves", "length_ang": 1.662, "bond_order": 0.69, "charge": -0.74, "hydrogen_bonds_accepted": 1}, {"atoms": "Si4–O5", "group": "OH", "length_ang": 1.658, "bond_order": 0.74, "charge": -0.91, "hydrogen_bonds_accepted": 0, "angle_from_the_leaving_atom": 120}, {"atoms": "Si4–O6", "group": "OH₂", "length_ang": 1.894, "bond_order": 0.39, "charge": -0.7, "hydrogen_bonds_accepted": 0, "angle_from_the_leaving_atom": 85}, {"atoms": "Si4–O7", "group": "OH", "length_ang": 1.684, "bond_order": 0.66, "charge": -0.86, "hydrogen_bonds_accepted": 1, "angle_from_the_leaving_atom": 117}, {"atoms": "Si4–F8", "group": "F", "length_ang": 1.686, "bond_order": 0.53, "charge": -0.63, "hydrogen_bonds_accepted": 0, "angle_from_the_leaving_atom": 96}]}, {"point": "saddle 4", "what": "Between the two ends of its descents, H26 moves from O10 to O3.", "unstable_mode_per_cm": "444i", "that_mode_mostly_changes": ["O3–H26", "O10–H26"], "free_energy_at_25_C_kJ_per_mol": {"ωB97M-V": 27.5, "PBE0-D3(BJ)": 35.5, "r²SCAN-D4": 28.3, "LC-ωPBE-D3(BJ)": 33.9, "ωB97M-V in C-PCM": 30.4}, "energy_without_thermal_terms_by_ωB97M-V_kJ_per_mol": -43.4, "centre": "Si4", "centre's_charge": 1.93, "centre's_neighbours": [{"atoms": "Si4–O3", "group": "O(C), which leaves", "length_ang": 1.724, "bond_order": 0.57, "charge": -0.64, "hydrogen_bonds_accepted": 1}, {"atoms": "Si4–O5", "group": "OH", "length_ang": 1.641, "bond_order": 0.76, "charge": -0.92, "hydrogen_bonds_accepted": 0, "angle_from_the_leaving_atom": 117}, {"atoms": "Si4–O6", "group": "OH", "length_ang": 1.66, "bond_order": 0.73, "charge": -0.92, "hydrogen_bonds_accepted": 0, "angle_from_the_leaving_atom": 117}, {"atoms": "Si4–O7", "group": "OH₂", "length_ang": 1.883, "bond_order": 0.41, "charge": -0.71, "hydrogen_bonds_accepted": 0, "angle_from_the_leaving_atom": 87}, {"atoms": "Si4–F8", "group": "F", "length_ang": 1.678, "bond_order": 0.53, "charge": -0.63, "hydrogen_bonds_accepted": 0, "angle_from_the_leaving_atom": 92}], "other_changing_bonds": [{"atoms": "O3–H26", "length_ang": 1.215, "bond_order": 0.4}, {"atoms": "O10–H26", "length_ang": 1.201, "bond_order": 0.43}], "other_imaginary_modes_counted_as_real_per_cm": ["80i"]}, {"point": "intermediate 3", "what": "an adduct", "molecules": "SiC₂H₁₀O₄F⁺ + 4 H₂O", "free_energy_at_25_C_kJ_per_mol": {"ωB97M-V": 17.1, "PBE0-D3(BJ)": 24.8, "r²SCAN-D4": 18.7, "LC-ωPBE-D3(BJ)": 23.2, "ωB97M-V in C-PCM": 14.3}, "energy_without_thermal_terms_by_ωB97M-V_kJ_per_mol": -55.5, "centre": "Si4", "centre's_charge": 1.95, "centre's_neighbours": [{"atoms": "Si4–O3", "group": "OH(C), which leaves", "length_ang": 1.853, "bond_order": 0.42, "charge": -0.57, "hydrogen_bonds_accepted": 0}, {"atoms": "Si4–O5", "group": "OH", "length_ang": 1.647, "bond_order": 0.75, "charge": -0.91, "hydrogen_bonds_accepted": 0, "angle_from_the_leaving_atom": 87}, {"atoms": "Si4–O6", "group": "OH", "length_ang": 1.659, "bond_order": 0.71, "charge": -0.88, "hydrogen_bonds_accepted": 1, "angle_from_the_leaving_atom": 87}, {"atoms": "Si4–O7", "group": "OH₂", "length_ang": 1.722, "bond_order": 0.57, "charge": -0.73, "hydrogen_bonds_accepted": 0, "angle_from_the_leaving_atom": 87}, {"atoms": "Si4–F8", "group": "F", "length_ang": 1.683, "bond_order": 0.54, "charge": -0.63, "hydrogen_bonds_accepted": 0, "angle_from_the_leaving_atom": 177}], "imaginary_modes_counted_as_real_per_cm": ["9i"]}, {"point": "saddle 5", "what": "Between the two ends of its descents, H21 moves from O7 to O11.", "unstable_mode_per_cm": "479i", "that_mode_mostly_changes": ["O11–H21", "O7–H21"], "free_energy_at_25_C_kJ_per_mol": {"ωB97M-V": 15.5, "PBE0-D3(BJ)": 21.8, "r²SCAN-D4": 15.0, "LC-ωPBE-D3(BJ)": 21.0, "ωB97M-V in C-PCM": 16.1}, "energy_without_thermal_terms_by_ωB97M-V_kJ_per_mol": -53.3, "note": "By ωB97M-V, with the thermal terms, it lies under a neighbouring minimum, and so is no barrier from that side.", "centre": "Si4", "centre's_charge": 1.94, "centre's_neighbours": [{"atoms": "Si4–O3", "group": "OH(C), which leaves", "length_ang": 1.882, "bond_order": 0.4, "charge": -0.57, "hydrogen_bonds_accepted": 0}, {"atoms": "Si4–O5", "group": "OH", "length_ang": 1.649, "bond_order": 0.74, "charge": -0.91, "hydrogen_bonds_accepted": 0, "angle_from_the_leaving_atom": 87}, {"atoms": "Si4–O6", "group": "OH", "length_ang": 1.662, "bond_order": 0.71, "charge": -0.88, "hydrogen_bonds_accepted": 1, "angle_from_the_leaving_atom": 86}, {"atoms": "Si4–O7", "group": "OH₂", "length_ang": 1.7, "bond_order": 0.61, "charge": -0.78, "hydrogen_bonds_accepted": 0, "angle_from_the_leaving_atom": 87}, {"atoms": "Si4–F8", "group": "F", "length_ang": 1.686, "bond_order": 0.53, "charge": -0.63, "hydrogen_bonds_accepted": 0, "angle_from_the_leaving_atom": 178}], "other_changing_bonds": [{"atoms": "O7–H21", "length_ang": 1.184, "bond_order": 0.43}, {"atoms": "O11–H21", "length_ang": 1.232, "bond_order": 0.39}]}, "intermediate 1", "saddle 2", "the products' complex"], "barrier_at_25_C_kJ_per_mol": {"ωB97M-V": 66.1, "PBE0-D3(BJ)": 69.7, "r²SCAN-D4": 61.1, "LC-ωPBE-D3(BJ)": 70.9, "ωB97M-V in C-PCM": 71.1}}, "net_reaction": {"about": "That bond's reaction with the neutral reagent, between separate molecules in the continuum with no explicit water, each at 1 mol/L but for water, which is pure. Against eight measured equilibria, ωB97M-V's net reactions are 28 kJ/mol (109%) too favourable for the four in which HF replaces a borate's OH, and 6 (47%) off on average for the rest. Against the NBS tables (Wagman et al., J. Phys. Chem. Ref. Data 11, Suppl. 2, 1982), ωB97M-V in SMD hydrates a lone HF 14 kJ/mol (43%) too weakly, and a water 4 kJ/mol (16%) too strongly, which by itself makes the side with HF too high.", "smiles": "CCO[Si](O)(O)O + F >> CCO + O[Si](O)(O)F", "free_energy_at_25_C_kJ_per_mol": {"ωB97M-V": -43.5, "PBE0-D3(BJ)": -43.2, "r²SCAN-D4": -46.6, "LC-ωPBE-D3(BJ)": -41.9, "CCSD(T)": -43.8, "ωB97M-V in C-PCM": -41.3}, "energy_without_thermal_terms_by_ωB97M-V_kJ_per_mol": -38.3}, "other_saddles_or_held_points": {"about": "These are the structures' own B3LYP-D4 energies, with no thermal terms, above the reactants' complex. None is on the paths above.", "list": [{"between": ["intermediate 1", "an adduct"], "is_a_saddle": true, "energy_kJ_per_mol": 35.6, "changing_bonds_ang": ["O–H 1.26", "O–H 1.37", "O–H 1.09", "O–H 1.17"]}, {"between": ["the reactants' complex", "an adduct"], "is_a_saddle": true, "energy_kJ_per_mol": 53.0, "changing_bonds_ang": ["Si–F 2.17", "F–H 1.25", "O–H 1.12"]}]}, "starts_in_the_search": 8498, "series": ["Si(OH)₃ bound to a precursor's leftover group, in which what changes is the group that leaves", "Si(OH)₃–OC₂H₅ with each etchant"], "structures_ang": {"the separate cluster": ["C -0.822 2.044 0.171", "C 0.317 1.210 0.729", "O 0.790 0.260 -0.245", "Si 0.352 -1.303 -0.353", "O 1.045 -1.758 -1.764", "O -1.268 -1.535 -0.306", "O 0.834 -2.209 0.922", "H -0.507 2.576 -0.740", "H -1.138 2.791 0.916", "H -1.692 1.413 -0.074", "H 1.175 1.848 0.989", "H 0.005 0.683 1.646", "H 0.947 -2.678 -2.051", "H -1.819 -1.079 -0.959", "H 1.781 -2.262 1.120"], "the reactants' complex": ["C -0.663 2.554 -1.570", "C -1.603 2.165 -0.445", "O -1.288 0.853 0.094", "Si -1.672 -0.592 -0.597", "O -1.609 -1.598 0.705", "O -0.669 -1.039 -1.787", "O -3.131 -0.554 -1.321", "F 1.921 -1.312 -1.254", "O 2.232 -2.674 0.636", "O 0.824 0.982 1.638", "O 0.589 -1.510 2.364", "O 2.662 1.003 -0.095", "H -0.897 3.579 -1.901", "H -0.771 1.882 -2.435", "H 0.384 2.529 -1.233", "H -2.651 2.160 -0.779", "H -1.518 2.859 0.402", "H -1.803 -2.538 0.558", "H 0.297 -1.137 -1.604", "H -3.918 -0.335 -0.800", "H 2.446 0.206 -0.634", "H 2.067 -1.995 -0.358", "H 1.940 -3.585 0.466", "H 1.639 -2.311 1.358", "H -0.020 0.987 1.080", "H 0.839 0.058 2.051", "H -0.287 -1.627 1.924", "H 0.488 -1.796 3.286", "H 2.560 1.759 -0.694", "H 1.609 1.025 0.947"], "saddle 1": ["C -2.499 -1.359 -2.838", "C -2.325 -0.569 -1.556", "O -0.923 -0.318 -1.294", "Si -0.042 -1.077 -0.064", "O -0.532 -2.628 -0.253", "O -0.675 -0.242 1.224", "O 1.429 -0.604 -0.614", "F 1.183 -2.001 1.570", "O 2.518 -0.507 2.852", "O -0.006 2.396 0.894", "O 2.580 1.754 1.675", "O -0.381 2.083 -1.620", "H -2.054 -0.823 -3.691", "H -3.572 -1.503 -3.042", "H -2.025 -2.350 -2.760", "H -2.764 -1.099 -0.698", "H -2.815 0.413 -1.628", "H -0.172 -3.249 0.398", "H -0.398 -0.558 2.098", "H 2.187 -0.862 -0.070", "H -0.502 3.081 1.369", "H -0.587 1.037 -1.561", "H 3.432 -0.837 2.902", "H 1.679 2.071 1.424", "H 1.920 -1.213 2.263", "H -0.208 2.368 -0.647", "H 2.954 2.447 2.241", "H 2.543 0.415 2.380", "H -0.389 1.525 1.168", "H 0.445 2.209 -2.123"], "intermediate 1": ["C 1.808 -1.741 -0.020", "C 0.305 -1.913 -0.056", "O -0.346 -0.620 -0.212", "Si -2.081 -0.208 0.418", "O -1.483 -0.551 1.937", "O -2.648 -1.420 -0.557", "O -1.744 1.312 -0.213", "F -3.611 0.245 0.975", "O 0.770 0.886 2.631", "O 0.511 2.409 0.594", "O 0.323 0.313 -2.581", "O 2.174 1.885 -1.264", "H 2.283 -2.727 0.097", "H 2.180 -1.291 -0.953", "H 2.114 -1.105 0.825", "H -0.015 -2.555 -0.890", "H -0.078 -2.335 0.880", "H -2.139 -0.508 2.649", "H -3.607 -1.551 -0.519", "H -2.483 1.938 -0.174", "H 1.629 1.293 -1.835", "H 0.009 0.280 2.460", "H -0.134 -0.245 -1.120", "H 1.560 0.324 2.593", "H 1.226 2.203 -0.124", "H -0.366 2.057 0.236", "H -0.356 0.841 -3.033", "H 0.576 -0.381 -3.212", "H 2.915 1.338 -0.959", "H 0.707 1.829 1.426"], "saddle 2": ["C 1.123 0.048 -2.286", "C -0.108 0.787 -1.784", "O -0.612 0.245 -0.561", "Si -1.649 1.525 1.442", "O -1.218 0.072 2.076", "O -0.313 2.408 1.115", "O -2.849 1.529 0.346", "F -2.376 2.294 2.668", "O 2.245 1.337 1.159", "O -1.228 -2.456 -0.877", "O 1.312 -2.711 0.133", "O 1.254 -0.892 1.901", "H 0.888 -1.006 -2.507", "H 1.493 0.515 -3.212", "H 1.932 0.073 -1.539", "H -0.903 0.774 -2.552", "H 0.131 1.840 -1.574", "H -1.653 -0.205 2.899", "H -0.346 3.367 1.261", "H -2.618 1.077 -0.482", "H -0.879 -0.690 -0.695", "H 2.636 1.318 0.271", "H 1.388 1.813 1.057", "H 1.933 -2.492 -0.580", "H -1.933 -2.836 -0.329", "H -1.411 -2.765 -1.779", "H 1.744 -0.044 1.572", "H 0.417 -2.693 -0.287", "H 0.296 -0.610 1.982", "H 1.303 -1.622 1.161"], "the products' complex": ["C 1.197 -3.360 -0.121", "C 1.866 -2.022 -0.369", "O 0.929 -0.926 -0.295", "Si 0.297 2.519 -1.035", "O 1.609 1.690 -0.562", "O -0.831 2.608 0.142", "O -0.393 2.002 -2.406", "F 0.830 3.998 -1.363", "O -0.568 -0.464 1.715", "O 0.112 1.907 2.621", "O -2.523 0.376 0.255", "O -1.175 -0.572 -1.979", "H 1.945 -4.166 -0.180", "H 0.420 -3.559 -0.877", "H 0.732 -3.392 0.877", "H 2.349 -1.993 -1.359", "H 2.631 -1.809 0.391", "H 1.493 0.713 -0.437", "H -0.518 2.489 1.072", "H -0.726 1.068 -2.407", "H 1.058 2.074 2.766", "H -1.426 -0.211 1.222", "H 0.100 -0.705 0.965", "H -1.866 -0.419 -1.296", "H -0.247 0.395 2.140", "H -0.333 2.194 3.435", "H -3.444 0.431 0.554", "H -2.193 1.299 0.170", "H 0.239 -0.995 -1.002", "H -1.562 -1.169 -2.637"], "saddle 3": ["C -0.610 -1.648 2.169", "C -1.306 -1.424 0.842", "O -0.431 -0.701 -0.046", "Si -0.815 -0.117 -1.545", "O 0.259 -1.016 -2.526", "O -0.098 1.313 -1.910", "O -2.224 -0.643 -2.198", "F -2.180 1.204 -0.448", "O -1.204 2.025 1.559", "O 2.693 -0.830 -1.935", "O 1.312 2.312 1.255", "O 2.167 -0.227 0.479", "H -0.350 -0.689 2.643", "H -1.279 -2.200 2.848", "H 0.311 -2.238 2.040", "H -2.232 -0.846 0.980", "H -1.570 -2.385 0.372", "H 0.039 -1.952 -2.654", "H -0.489 2.086 -1.478", "H -3.021 -0.257 -1.804", "H 1.692 -0.913 -2.258", "H 2.583 -0.766 1.171", "H -1.581 2.893 1.785", "H 1.516 2.931 0.536", "H -1.673 1.659 0.636", "H 3.112 -0.092 -2.415", "H 1.718 1.455 0.984", "H -0.187 2.150 1.415", "H 2.631 -0.574 -0.933", "H 1.215 -0.510 0.435"], "intermediate 2": ["C 2.367 -2.763 1.628", "C 1.128 -1.953 1.961", "O 0.676 -1.180 0.835", "Si 1.326 0.234 0.251", "O 2.618 0.198 -0.787", "O 0.213 -0.073 -1.250", "O 0.400 1.632 0.415", "F 2.259 0.590 1.609", "O -2.182 1.368 0.351", "O -2.979 2.057 -2.043", "O -2.074 -1.151 0.668", "O -0.354 1.777 -2.929", "H 3.220 -2.110 1.387", "H 2.649 -3.386 2.493", "H 2.182 -3.428 0.770", "H 0.291 -2.618 2.224", "H 1.310 -1.287 2.817", "H 3.476 0.336 -0.358", "H 0.387 -0.888 -1.747", "H 0.680 2.213 1.139", "H 0.143 2.598 -2.782", "H -2.534 1.613 -0.567", "H -2.249 0.340 0.478", "H -1.183 1.561 0.359", "H -3.589 1.436 -2.476", "H -3.425 2.920 -2.074", "H -1.090 -1.253 0.729", "H -2.421 -1.454 1.522", "H 0.045 0.680 -1.925", "H -1.287 1.989 -2.696"], "saddle 4": ["C 0.664 1.343 2.974", "C 0.709 1.945 1.585", "O 0.387 0.958 0.558", "Si 1.489 -0.083 -0.263", "O 1.477 -1.664 0.177", "O 2.299 0.551 -1.567", "O 0.107 -0.385 -1.506", "F 2.732 0.271 0.808", "O -0.359 -3.710 -0.343", "O -2.002 0.619 0.632", "O -2.089 -1.675 -0.703", "O -0.734 1.708 -2.827", "H 0.863 2.133 3.716", "H -0.328 0.916 3.185", "H 1.423 0.557 3.092", "H -0.043 2.737 1.466", "H 1.693 2.365 1.348", "H 0.825 -2.309 -0.166", "H 3.168 0.917 -1.347", "H -0.722 -0.883 -1.256", "H -0.746 2.486 -2.246", "H -0.256 -4.290 -1.115", "H -2.193 -0.262 0.200", "H -0.362 -4.306 0.424", "H -2.460 1.294 0.101", "H -0.816 0.784 0.549", "H -1.623 -2.524 -0.500", "H -2.761 -1.874 -1.373", "H -0.186 0.422 -2.037", "H -0.157 1.961 -3.566"], "intermediate 3": ["C -1.819 -1.749 -2.156", "C -0.799 -0.683 -1.825", "O -0.529 -0.665 -0.388", "Si 1.117 -0.971 0.407", "O 1.282 -2.252 -0.615", "O 0.304 -1.059 1.850", "O 1.571 0.601 -0.130", "F 2.639 -1.155 1.098", "O -1.753 0.378 3.086", "O -2.144 1.108 0.556", "O -0.018 2.489 -0.499", "O 3.877 1.588 0.309", "H -2.025 -1.731 -3.238", "H -1.446 -2.749 -1.890", "H -2.765 -1.567 -1.623", "H 0.158 -0.858 -2.328", "H -1.154 0.323 -2.088", "H 2.138 -2.703 -0.567", "H 0.884 -1.216 2.612", "H 2.507 0.983 0.075", "H 0.891 1.387 -0.335", "H -2.409 -0.224 3.469", "H -1.191 -0.031 0.056", "H -1.051 -0.204 2.718", "H -3.053 1.057 0.223", "H -2.179 0.937 1.536", "H -0.169 2.678 -1.439", "H -0.882 2.164 -0.150", "H 4.107 1.606 1.252", "H 3.911 2.517 0.024"], "saddle 5": ["C -1.939 -1.554 -2.207", "C -0.699 -0.776 -1.829", "O -0.502 -0.820 -0.380", "Si 1.177 -0.970 0.457", "O 1.431 -2.282 -0.510", "O 0.326 -1.081 1.880", "O 1.519 0.586 -0.134", "F 2.686 -1.057 1.203", "O -1.727 0.401 3.061", "O -2.147 1.013 0.511", "O -0.075 2.371 -0.454", "O 3.857 1.656 0.241", "H -2.084 -1.496 -3.298", "H -1.842 -2.614 -1.925", "H -2.834 -1.137 -1.720", "H 0.204 -1.203 -2.276", "H -0.771 0.282 -2.118", "H 2.311 -2.678 -0.430", "H 0.892 -1.208 2.657", "H 2.434 0.986 0.044", "H 0.734 1.452 -0.327", "H -2.371 -0.190 3.482", "H -1.179 -0.203 0.042", "H -1.022 -0.191 2.712", "H -3.060 1.004 0.186", "H -2.176 0.885 1.499", "H -0.200 2.564 -1.399", "H -0.947 2.013 -0.121", "H 4.140 1.652 1.170", "H 3.864 2.592 -0.017"]}, "run_times": ["search by a learned potential (OrbMol-v2) plus a model of solvation (30 atoms): 689 s on 32 vCPUs (AMD EPYC).", "convergence of saddles, with the descents to their ends, by B3LYP-D4 in C-PCM water, in PySCF, 8 runs (30 atoms): 356 to 1,667 s each on 8 vCPUs (AMD EPYC, Intel Xeon).", "relaxation of the lowest candidates by B3LYP-D4 in C-PCM water, in PySCF, 5 runs (30 atoms): 356 to 689 s each on 8 vCPUs (AMD EPYC, Intel Xeon).", "vibrations by B3LYP-D4 in C-PCM water, in PySCF, 11 runs (15 to 30 atoms): 134 to 1,409 s each on 16 vCPUs (AMD EPYC, Intel Xeon).", "def2-TZVPD single points in PySCF, in four functionals in SMD water, and in ωB97M-V also in C-PCM and a vacuum, 17 runs (2 to 30 atoms): 11 to 1,907 s each on 4 vCPUs (AMD EPYC, Intel Xeon).", "search by a learned potential (OrbMol-v2) plus a model of solvation, 2 runs (15 atoms): 109 to 392 s each on 16 vCPUs (AMD EPYC).", "relaxation of the lowest candidates by B3LYP-D4 in C-PCM water, in PySCF, 5 runs (2 to 15 atoms): 12 to 165 s each on 4 vCPUs (AMD EPYC, Intel Xeon).", "vibrations by B3LYP-D4 in C-PCM water, in PySCF, 4 runs (2 to 15 atoms): 7 to 311 s each on 4 vCPUs (AMD EPYC).", "search by a learned potential (OrbMol-v2) plus a model of solvation, 3 runs (2 to 9 atoms): 11 to 142 s each on 4 vCPUs (AMD EPYC)."]}